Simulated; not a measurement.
{"step": "TiF4* → TiF3* + F*", "covered_by": "CH3*, 12 in the cell, or 8.8 a nm²", "face": "γ-TiAl(110)", "about": "Part of a network of reactions for the thermal atomic layer deposition of TiAl on itself. The slab was cut from the crystal at rev-vdW-DF2's lattice (a = 2.808, c = 4.064 Å), and is 8.4 Å thick, with its lowest 57% of atoms held and Al outermost. Its indices are those of the usual four-atom cell, whose a is √2 times that one. In rev-vdW-DF2 it had the lowest surface energy, by only 1 to 3%, of 8 endings of 5 low-index faces that aren't polar, each in its smallest cell, at chemical potentials midway between those of the film's equilibria with its two neighbouring solids. In rev-vdW-DF2's tests of this slab with Cl, CO and an adatom, a finer k-mesh than the energies' moved an energy of adsorption by up to 0.02 eV (1.3%), a wider cell (where the site was the same) by 0.02 eV (1.4%), and more held layers by 0.09 eV (6.0%), where the percentages are of those energies' mean size. The film is taken to be this form of the crystal, though it may grow in another, or be amorphous. The clean slab has no moment in rev-vdW-DF2, but r²SCAN+rVV10 has a magnetic state that is 5 meV an atom lower, which isn't used.", "method": "Plane-wave PAW DFT in our DFT code. rev-vdW-DF2 made the structures and vibrations, from starts that learned potentials proposed, and r²SCAN+rVV10, optB88-vdW and RPBE are single points on those structures. optB88-vdW is close kin to rev-vdW-DF2, so their agreement shows little. RPBE has no dispersion, so it binds large fragments too weakly, to the slab and to each other. A star marks what is adsorbed. Energies are electronic, with no zero-point energy unless they say so. PET-MAD ran with D3 dispersion. The slab is Al48Ti36, with its lowest 48 atoms held, in a cell of 1.37 nm² by 25 Å, with a dipole correction. Its k-mesh is 2×2 shifted for structures and 3×3 for energies, which are extrapolated from a Gaussian smearing of 0.2 eV. Each energy had a search for lower electronic states. rev-vdW-DF2's also tested for a magnet, and the other methods have spin only where it found one. In a bond or a structure the slab's atoms are marked (s) and the layer's (l), and z is from the slab's highest atom under the layer alone. Atoms count as bonded within 1.22 times the sum of their covalent radii plus 0.1 Å, and hollows of different stacking aren't told apart. Wavenumbers are with the slab held still, so by the reduced mass the stretch of a bond to one of its atoms is too low, by up to about half where that atom is much the lighter. The layer is held still too, so the stretch of a heavy atom's bond to one of its light atoms can be several times too low. The layer's copies are spectators, and whatever the equation names is added to them. Every structure has that same count, which stay whole on the slab but are arranged anew, and its energy is taken against the layer alone, as its own search arranged it, which needn't be the lowest way. What is added can squeeze the spectators into the rest of a small cell, which can cost more than on a wide face at this coverage. Only a metal atom that is added, bare or in a complex, may bond to spectators, and not if one of its ligands is their like. Any other bond to one counts as another species, and so as another step. Whether such a layer would form, or last at a process's temperature, isn't tested here. Each reactant and product is at its lowest found, in a cell of its own with the whole layer. But TiF4* was sought by landing the free molecule, so a lower form may lie behind a barrier. A path may pass through such a form, and the values still count from the given one.", "the_layer_alone_in_rev-vdW-DF2": {"copies_by_their_bonds": {"C to 1 Al": 10, "C to 1 Al and 2 Ti; H to 1 Ti (×2)": 2}, "it_rebuilds_the_face": "It moves atoms of the slab by up to about 1.5 Å."}, "search": "The learned potential PET-MAD began 18 scans and 40 guesses with the bonds half made, tried tops in 64 further arrangements of the spectators, and refined the lowest. DFT tried 3 of its lowest paths, and a lower one may exist. Moves between sites, of the spectators too, are taken to be faster than the step.", "known_errors": ["Against 15 barriers of small molecules on Ru, Rh, Ir and NiAl, derived from measurements (three are those of functionals that match molecular beams, one of them RPBE), the mean absolute error was 0.41 eV (46% of the mean size) in rev-vdW-DF2, 0.50 (55%) in r²SCAN+rVV10, 0.35 (39%) in optB88-vdW and 0.16 (18%) in RPBE. On average rev-vdW-DF2 put the 7 from the gas 0.56 eV (77%) too low, the 5 splittings on the surface 0.29 eV (31%) too low and the 3 recombinations 0.28 eV (22%) too high. In rev-vdW-DF2, 29 differences between them of over 0.2 eV (0.87 on average) were 58% off, and 86% had the right sign. So rev-vdW-DF2 missed our pass mark (0.2 eV and 25%, with differences under 50% off and 85% right in sign). RPBE met it. Trends between faces are barely tested. No measured case had a halogen, a precursor or a large ligand, or was on Mo or a silicide.", "In all 26 whole reactions that were checked against tabulated enthalpies (of metal halides, carbonyls and RuO₄), all four methods put the way from the gaseous precursor to the film too far uphill, by a mean 1.6 to 1.9 eV a molecule (47% to 57% of the mean size). Their spread doesn't show this error, and how it's shared among the steps is unknown.", "That check is of clean faces. Among spectators only two values were checked, water's binding among O on Ru and CO's barrier to burning among O on Rh (with 0.44 of a layer, against the measured 0.5), and the mean absolute error was 0.18 eV (20% of the mean size) in rev-vdW-DF2, 0.33 (37%) in r²SCAN+rVV10, 0.18 (21%) in optB88-vdW and 0.27 (30%) in RPBE. These are too few for a pass.", "A lower arrangement may exist. A fragment that is no step's reactant has seldom had such a start.", "Of 161 random states and tops on covered faces, a search twice as long from another seed found one lower by over 0.1 eV for 29 (18%), by 1.12 eV at most, and only a higher one for 25. It found one for 1 of the 2 that had none.", "In 14 random cases with no spin in the narrower cells, VASP's r²SCAN+rVV10 gave the saddles' heights over their two ends within 0.008 eV of this program's on average (1.0% of their mean size), and 0.04 eV at worst."], "outcome": "The top is a saddle that was converged on DFT's forces, with a negative curvature along its mode. DFT relaxations from its two sides gave the structures before and after it. Those could stop at 0.05 eV/Å, so either may be a shelf and no true minimum.", "top_above_the_reactants_eV": {"covered": {"rev-vdW-DF2": 1.46, "r²SCAN+rVV10": 1.33, "optB88-vdW": 1.51, "RPBE": 1.54, "range": "0.21 eV, 14% of their mean size (0.18 eV without RPBE)"}, "clean": {"rev-vdW-DF2": 1.06, "r²SCAN+rVV10": 1.24, "optB88-vdW": 1.08, "RPBE": 1.0}}, "top_above_the_free_molecule_eV": {"covered": {"rev-vdW-DF2": -0.41, "r²SCAN+rVV10": -1.11, "optB88-vdW": -0.33, "RPBE": 1.82, "range": "2.93 eV, 319% of their mean size (0.78 eV without RPBE)", "signs": "differ, but only by RPBE's"}, "clean": {"rev-vdW-DF2": -1.44, "r²SCAN+rVV10": -1.65, "optB88-vdW": -1.58, "RPBE": -0.49}}, "rise_of_the_top_from_the_clean_face_eV": {"rev-vdW-DF2": 1.03, "r²SCAN+rVV10": 0.54, "optB88-vdW": 1.25, "RPBE": 2.31, "range": "1.77 eV, 138% of their mean size (0.71 eV without RPBE)", "signs": "agree"}, "rates": {"about": "By transition-state theory, at kT/h over the highest in free energy of the top and the two sides, with no tunnelling, diffusion or count of equivalent paths. Where two fragments meet, a constant is per site, and is to be multiplied by both coverages. The adsorbate's atoms vibrate harmonically on a rigid slab, with imaginary modes and those under 50 cm⁻¹ raised to that, which understates the entropy of what is loosely bound. They leave out the layer's own vibrations and the entropy of its arrangements. The products apart have no energy here, so no rise to them is counted.", "°C": [200, 300, 400], "forward": {"rev-vdW-DF2_zero_point_change_to_the_top_eV": -0.01, "rev-vdW-DF2_prefactor_over_the_top_at_300_°C_per_s": "7.0e+12", "log10_rate_constant_per_s": {"rev-vdW-DF2": [-2.6, 0.1, 2.0], "r²SCAN+rVV10": [-1.2, 1.3, 3.0], "optB88-vdW": [-3.2, -0.3, 1.6], "RPBE": [-3.5, -0.6, 1.4], "range": [2.3, 1.9, 1.6], "range_without_RPBE": [2.0, 1.6, 1.4]}}, "from_the_gas": {"about": "Of an ideal gas that is trapped at every collision, and then either leaves or takes this step, on 15 sites a nm². It assumes a free way to where the path begins, which may be a ready hole in the layer, so the real chance may be orders of magnitude lower.", "collisions_per_site_and_s_at_10_Pa": [7300.0, 6600.0, 6100.0], "log10_chance_per_collision_if_the_way_in_is_free": {"rev-vdW-DF2": [-1.3, -1.9, -2.3], "r²SCAN+rVV10": [0.0, 0.0, 0.0], "optB88-vdW": [-2.2, -2.6, -2.9], "RPBE": [-25.1, -21.5, -19.0], "range": [25.1, 21.5, 19.0], "range_without_RPBE": [2.2, 2.6, 2.9]}}}, "in_rev-vdW-DF2": {"apart": {"TiF4*": "Ti to 4 Al and 1 Ti; F to 1 Al (×4)"}, "along_the_path": {"before": {"eV_against_the_top_on_the_structures_mesh": -0.35, "parting_Ti1–F3_Å": 2.13, "bonded": "Ti to 4 Al and 1 Ti; F to 1 Al (×3); Ti to a spectator's C"}, "top": {"eV_against_the_top_on_the_structures_mesh": 0.0, "parting_Ti1–F3_Å": 3.55, "bonded": "Ti to 4 Al and 1 Ti; F to 1 Al (×3); Ti to a spectator's C"}, "after": {"eV_against_the_top_on_the_structures_mesh": -0.78, "parting_Ti1–F3_Å": 4.02, "bonded": "Ti to 4 Al and 1 Ti; F to 1 Al (×3); F to 1 Al and 2 Ti; Ti to a spectator's C"}}, "at_the_top": {"bonds_to_the_slab_Å": {"Ti1–Al(s)": [2.7, 2.8, 2.86, 2.87], "Ti1–Ti(s)": [2.82], "F2–Al(s)": [1.85], "F3–Al(s)": [1.73], "F5–Al(s)": [1.81]}, "own_bonds_Å": {"Ti1–F2": 2.03, "Ti1–F4": 1.81, "Ti1–F5": 2.06}, "bader_charge_e": -1.74, "bader_charges_e": {"Ti1": 1.53, "F2": -0.85, "F3": -0.89, "F4": -0.66, "F5": -0.87}, "work_function_eV": {"the_layer_alone": 4.75, "with_it": 4.57}, "wavenumbers_cm-1": "46i 110 143 157 175 191 227 240 275 338 345 413 436 504 643", "to_the_nearest_spectators_Å": ["Ti1–C(l) 2.18", "F3–H(l) 2.02", "F4–H(l) 2.13"], "structure_Å": "Ti1 0.00 0.00 0.76; F2 1.46 1.37 1.10; F3 3.26 -1.38 0.47; F4 0.93 -1.14 1.81; F5 -1.56 -1.32 0.99; Ti(s) 0.19 -0.01 -2.06; Al(s) 2.03 1.44 -0.66; Al(s) -1.78 1.39 -0.72; Al(s) -1.86 -1.40 -0.80; Al(s) 1.98 -1.46 -0.69; C(l) -1.56 1.32 1.51; H(l) 3.83 -3.23 -0.11; H(l) 1.21 -3.23 2.16"}}, "notes": ["In RPBE the reactant lies above the free molecule at this structure, so barriers and rates from that state mean little there."], "doubts": ["The barrier to getting through the layer from the gas has no estimate here, and may be what limits this step.", "Some of these results are doubtful; see the notes after them."], "notes_on_the_results": {"doubts": ["TiF4*, with the layer, moves an atom of the slab by about 1.63 Å, so it doesn't simply lie on the face as that was cut.", "The top, with the layer, moves an atom of the slab by about 1.66 Å, so it doesn't simply lie on the face as that was cut.", "The layer itself may not last. In rev-vdW-DF2 a structure of it in which one of the slab's atoms left its site lay 0.18 eV lower, and was set aside."]}, "run_times": ["a search for a fragment's layers with the learned potential PET-MAD (172 atoms): 9,040 s on 16 vCPUs (AMD EPYC).", "anneals by molecular dynamics, and relaxations with a learned potential, and not DFT (132 atoms): 129 s on one shared H100.", "relaxations with a learned potential, and not DFT (132 atoms): 3 s on one shared H100.", "rev-vdW-DF2 relaxation of a slab in our DFT code, 5 runs (132 atoms): 113 to 417 s each on 16 vCPUs (AMD EPYC, Intel Xeon).", "rev-vdW-DF2 single point on a slab in our DFT code, with a search for lower electronic states, 3 runs (132 to 137 atoms): 98 to 544 s each on 16 vCPUs (AMD EPYC, Intel Xeon).", "a search for a fragment's poses with the learned potential PET-MAD (89 atoms): 943 s on 16 vCPUs (AMD EPYC).", "a search for a step's saddles with the learned potential PET-MAD, 2 runs (89 to 137 atoms): 727 to 2,647 s each on 16 vCPUs (AMD EPYC).", "a search for a fragment's poses among spectators with the learned potential PET-MAD (137 atoms): 2,192 s on 16 vCPUs (Intel Xeon).", "rev-vdW-DF2 search for a saddle and its ends in our DFT code, with the learned potential PET-MAD choosing the steps (137 atoms): 985 s on 16 vCPUs (AMD EPYC).", "r²SCAN+rVV10 single point on a slab in our DFT code, with a search for lower electronic states, 2 runs (132 to 137 atoms): 178 to 311 s each on 16 vCPUs (AMD EPYC).", "optB88-vdW single point on a slab in our DFT code, with a search for lower electronic states, 2 runs (132 to 137 atoms): 72 to 105 s each on 16 vCPUs (AMD EPYC, Intel Xeon).", "RPBE single point on a slab in our DFT code, with a search for lower electronic states, 2 runs (132 to 137 atoms): 54 to 75 s each on 16 vCPUs (AMD EPYC).", "rev-vdW-DF2 force constants of an adsorbate by finite differences in our DFT code (137 atoms): 767 s on 16 vCPUs (Intel Xeon)."]}